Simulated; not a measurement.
{"formula": "Pt3RhSe8", "space_group": "R-3m", "property": "plasma frequency and Fermi velocity", "method": {"name": "r²SCAN+rVV10", "program": "The DFT code and BoltzTraP2 26.3.1", "known_error": "In our tests on 28 metals, its plasma frequencies missed the measured ones by 13% in the median and were mostly too high, most of all in the magnets Fe and FeSn, at 1.7 and 2.6 times the measured."}, "notes": ["BoltzTraP2 interpolated the bands from 230 irreducible k-points. The sums over the Fermi surface are at 300 K, without spin–orbit coupling. The plasma frequency is Drude's, unscreened. All electrons are taken to have one mean free path λ, which isn't calculated. Correlations that make electrons heavier are left out."], "structure": {"cell": {"a": 7.382, "c": 16.607}, "sites": [["Pt", "9d", 0.5, 0, 0.5], ["Rh", "3b", 0, 0, 0.5], ["Se", "6c", 0, 0, 0.2452], ["Se", "18h", 0.1651, 0.8349, 0.5789]], "relaxed_in": "r²SCAN+rVV10", "starting_structure": "a calculated one from the Alexandria database"}, "values": {"plasma_frequency_eV": 2.22, "rms_fermi_velocity_1e5_m_per_s": 3.56, "resistivity_times_mean_free_path_1e-16_ohm_m2": 39.1, "lowest_plasma_frequency_eV": 1.51, "highest_plasma_frequency_eV": 2.5, "resistivity_times_mean_free_path_along_best_axis_1e-16_ohm_m2": 31.5, "resistivity_times_mean_free_path_along_worst_axis_1e-16_ohm_m2": 75.9}, "ground_state": {"method": "r²SCAN+rVV10", "program": "dft", "energy_above_hull_meV_per_atom": 39, "magnetic_order": "none"}, "notes_on_the_results": {"notes": ["The plasma frequency is 2.50 eV in the ab plane and 1.51 along c, with a root mean square of 2.22. On their own k-mesh, these sums have 0.32 states per eV and atom at the Fermi level.", "The resistivity times λ is 31.5 × 10⁻¹⁶ Ω m² in the ab plane and 75.9 along c, with a harmonic mean of 39.1.", "The remaining notes are on the crystal's structure and ground state.", "The crystal's relaxation began in space group C2/m with 12 atoms in the primitive cell, and ended within 0.03 Å of the higher symmetry of space group R-3m."]}, "run_times": {"this_property": ["r²SCAN+rVV10 single point with band energies, 3 runs (12 atoms, 189 k-points): from 12 s (bands at 95 k-points) to 32 s (bands at 320 k-points) on 16 vCPUs (AMD EPYC), summing to 70 s.", "BoltzTraP2, band interpolation and Boltzmann transport, 2 runs (12 atoms, 3 bands): 3 s (95 irreducible k-points) and 3 s (230 irreducible k-points) on 4 vCPUs (AMD EPYC).", "Together these used 19 vCPU-minutes."]}}